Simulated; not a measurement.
{"formula": "CaRh4Sb2", "space_group": "P4_2/mnm", "property": "orbital make-up of the electronic states", "method": {"name": "r²SCAN, with Löwdin's projections of the states", "program": "our DFT code", "known_error": "In our tests on 61 crystals, our DFT code and VASP agreed within 0.05 eV on a centre and 1 point on a share nine times in ten, but another choice of orbitals often changes a share by 10 to 60% of itself, and typically moves a centre by 0.1 eV, or by 0.3 for an early metal's d and 0.7 for a metal's p."}, "notes": ["Our DFT code projects the states on free atoms' orbitals, made orthogonal by Löwdin's method, and our own script averages over energy, so counts and shares are approximate.", "A shell's centre is the mean energy of the middle 80% of its filled states, over all its element's atoms, and its marks are the means around their 10% and 90% points. Its count includes its share of the bonds, so a formally empty shell has one too.", "Energies are from the Fermi level, and states are counted down to −12 eV, or −17 for Sb 5s and Sb 5p. A shell may have gaps between its marks, so its centre is a mean and needn't be a level. Weight in a distant band can pull a mark far out, and the centre too.", "Densities of states are of both spins, and are converged to about 5%, except beside narrow peaks and in dips. Those at the Fermi level are averaged over about 0.1 eV, so beside a steep edge they take in its tail.", "The rest of the states lies in shells that aren't named, such as most elements' outer s, or in no orbital, as between the atoms. Most metals' empty p shells aren't projected on, so their neighbours' counts and shares take in part of that weight.", "The empty d shell of Ca is projected on for the shares, and not for the counts.", "The d shell of Ca is wide enough to take in part of the neighbours' states, so its weight at the Fermi level can be too high.", "These states are calculated without spin–orbit coupling, which would split Sb 5p."], "values": {"filled_shells": {"Rh 4d": {"electrons_per_atom": 8.5, "centre_eV": -2.59, "lower_mark_eV": -4.9, "upper_mark_eV": -0.8}, "Sb 5s": {"electrons_per_atom": 1.5, "centre_eV": -10.63, "lower_mark_eV": -11.2, "upper_mark_eV": -6.5}, "Sb 5p": {"electrons_per_atom": 3.4, "centre_eV": -4.25, "lower_mark_eV": -5.9, "upper_mark_eV": -1.5}}, "states_at_the_fermi_level_per_eV_per_atom": 0.59, "mean_states_per_eV_per_atom_in_ranges_from_the_fermi_level": {"−1.5 to 0 eV": 0.95, "−0.3 to 0 eV": 0.62, "0 to 0.3 eV": 0.68, "0 to 1.5 eV": 0.59}, "shares_at_the_fermi_level_percent": {"Rh 4d": 76, "Sb 5p": 11, "Ca 3d": 5, "Sb 5s": 3, "the rest": 6}, "states_at_the_fermi_level_per_eV_per_atom_of_its_element": {"Ca 3d": 0.2, "Rh 4d": 0.79, "Sb 5s": 0.052, "Sb 5p": 0.23}}, "structure": {"cell": {"a": 8.001, "c": 4.032}, "sites": [["Ca", "2a", 0, 0, 0], ["Rh", "8i", 0.1545, 0.5768, 0], ["Sb", "4f", 0.2721, 0.2721, 0]], "relaxed_in": "r²SCAN", "starting_structure": "a calculated one from the Alexandria database"}, "ground_state": {"method": "r²SCAN", "program": "our DFT code", "energy_above_hull_meV_per_atom": 40, "magnetic_order": "none"}, "notes_on_the_results": {"notes": ["Within 1.5 eV of the Fermi level the density of states, per eV and atom and averaged over about 0.1 eV, is highest (1.39) at −1.15 eV. Within 1.5 eV of the Fermi level it is lowest (0.45) at +0.90 eV."]}, "run_times": {"this_property": ["Our DFT code, r²SCAN single point with density of states, 2 runs (14 atoms, 225 k-points, 1,024-point k-mesh for the density of states): 22 s each on 16 vCPUs (AMD EPYC).", "Of these, the runs added for the analysis of the shells (methods run: r²SCAN) used 5.9 vCPU-minutes.", "Of these, the runs added for the analysis of the Fermi level (methods run: r²SCAN) used 5.9 vCPU-minutes.", "A calculation may also rest on runs that weren't added for it."]}}